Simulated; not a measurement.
{"formula": "BiCdO2Cl", "space_group": "P2_1/m", "property": "an insulator's gap by self-consistent GW, the same whatever the starting functional", "method": {"name": "QSGW, starting from the crystal as relaxed in r²SCAN+rVV10", "program": "VASP 6.6.1; our DFT code", "as_run": ["QSGW, by VASP on top of our DFT code's G₀W₀, on the structure that r²SCAN+rVV10 relaxed in our DFT code, without spin–orbit coupling or phonons. Starting from HSE06, the levels and orbitals are iterated in both G and the screening."], "by_quantity": ["band gap, least direct gap: QSGW"], "in_general": "Quasiparticle self-consistent GW iterates the levels and orbitals until they reproduce themselves, so it doesn't depend on the starting functional. Its screening lacks the attraction between electrons and holes and is too weak, so its gaps were 0.55 eV wider than measured ones on average over 154 crystals (Großmann and colleagues, 2025). Spin–orbit coupling and phonons, which both narrow gaps, are left out. Our DFT code calculates the first step and VASP the further cycles. Our own scripts extrapolate the first step in plane waves and k-points, add the cycles' change, corrected for their coarse mesh, and interpolate onto denser bands."}, "notes": ["QSGW, by VASP on top of our DFT code's G₀W₀, on the structure that r²SCAN+rVV10 relaxed in our DFT code, without spin–orbit coupling or phonons. Starting from HSE06, the levels and orbitals are iterated in both G and the screening."], "structure": {"cell": {"a": 6.035, "b": 4.132, "c": 7.586, "beta": 101.66}, "sites": [["Bi", "2e", 0.193, 0.25, 0.406], ["Cd", "2e", 0.1616, 0.25, 0.9083], ["O", "2e", 0.956, 0.25, 0.5921], ["O", "2e", 0.9876, 0.25, 0.1467], ["Cl", "2e", 0.5448, 0.25, 0.8171]], "relaxed_in": "r²SCAN+rVV10", "starting_structure": "a measured one from the Crystallography Open Database"}, "values": {"band_gap_by_QSGW_in_eV": 5.56, "least_direct_gap_by_QSGW_in_eV": 5.65}, "notes_on_the_results": {"notes": ["Band gap by QSGW: 5.56 eV, indirect, from a point near k = (0.15, 0, 0.25) to the zone-boundary point k = (0, 0, 0.5). At their nearest, the two edges' k-points lie 0.24 Å⁻¹ apart. The least direct gap is 5.65 eV, at the zone-boundary point k = (0, 0, 0.5). Here k is in the reciprocal axes of the conventional cell.", "Between the two edge states HSE06 gives a gap of 4.15 eV, one step of GW from it gives 4.95 and QSGW gives 5.56.", "Spin–orbit coupling narrows r²SCAN's gap by 0.10 eV, which isn't included."], "on_the_method": {"caveats": ["The numerical error is about ±0.14 eV, its largest part from the first step's extrapolations."], "uncertainty_of_the_calculation": {"band gap": "0.14 eV"}}}, "run_times": {"this_calculation": ["Our DFT code, G₀W₀@HSE06 quasiparticle energies with their ground state (10 atoms, 16 k-points, 475 bands, 100 eV screening cutoff): 99 s on 4 vCPUs (Intel Xeon).", "Our DFT code, G₀W₀@HSE06 quasiparticle energies with their ground state (10 atoms, 24 k-points, 475 bands, 100 eV screening cutoff): 34 s on 16 vCPUs (Intel Xeon).", "Our DFT code, G₀W₀@r²SCAN quasiparticle energies with their ground state, 3 runs (10 atoms, 4 k-points): from 9 s (475 bands, 100 eV screening cutoff) to 36 s (954 bands, 165 eV screening cutoff) on 4 vCPUs, summing to 62 s.", "Our DFT code, G₀W₀@r²SCAN quasiparticle energies with their ground state (10 atoms, 4 k-points, 1,826 bands, 260 eV screening cutoff): 29 s on 16 vCPUs (AMD EPYC).", "Our DFT code, r²SCAN+rVV10 single point with band energies, 2 runs (10 atoms, 48 k-points): 8 s (bands at 10 k-points) and 10 s (bands at 4 k-points) on 4 vCPUs (Intel Xeon).", "Our DFT code, r²SCAN single point, 2 runs (10 atoms): 11 s (48 k-points) and 17 s (200 k-points) on 4 vCPUs.", "Our DFT code, r²SCAN single point with band energies (10 atoms, 48 k-points, bands at 121 k-points): 5 s on 16 vCPUs (AMD EPYC).", "Our DFT code, r²SCAN single point with band energies, 2 runs (10 atoms, 48 k-points): 6 s (bands at 1 k-point) and 9 s (bands at 41 k-points) on 4 vCPUs (Intel Xeon).", "Our DFT code, r²SCAN+SOC single point with band energies (10 atoms, 48 k-points, with a search for the band edges over many further k-points): 8 s on 16 vCPUs (AMD EPYC)."]}}